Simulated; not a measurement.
{"material": "amorphous SiO₂/largely crystalline HfO₂ with an oxide layer of 50% Al and 50% Ga", "family": "dipole layers between amorphous silica and largely crystalline hafnia", "design": {"dopant": "Ga", "codopant": "Al", "share": 50}, "added_cations_1e14_per_cm2": {"Al": 3.63, "Ga": 3.63}, "method": "Learned potentials made this structure. NEP89 quenched the two films, and PET-MAD relaxed them, and then, with every mass set to 25 u, melted the middle of the stack at 5000 K, held it at 3200 K for 4.5 ps, cooled it to 1400 K in 9 ps and then to 100 K, and relaxed it. r²SCAN at 500 eV (PAW, Γ point, dipole correction) then relaxed it for up to 12 steps, towards 0.12 eV/Å. Atoms tagged 0 stayed where the potentials put them, and those tagged 2 moved as one body. The undoped stacks' and crystalline oxides' values were calculated beforehand in the DFT code, with the same PAW files. A threshold shift is the vacuum step of a blank, which is the same stack with a layer of HfO₂, less this stack's.", "check_against_measurements": "This method missed its check: for six elements, differences between mean shifts were 0.32 V off, where 0.25 was allowed and predicting no change gives 0.44. That supports a large change's direction, and not its size. The other quantities are unchecked. Measured with Al alone, in other stacks: +40 mV for each 10¹⁴/cm² (Suarez-Segovia et al., IEEE Electron Device Letters), and +0.12 V for 0.56 nm of its oxide (Zheng et al., IEEE Transactions on Electron Devices, 2022). No measured shift was compared for Ga.", "limits": "There is no silicon channel, gate metal or fixed charge, and the layer was put at the interface by hand. The potentials have no explicit long-range electrostatics. PET-MAD's energies favour large dipoles more than r²SCAN's do, so it probably exaggerates differences between layers. The slab's free faces can set its gap. The melt's height is fixed by an assumed volume for each oxide, which the added thickness mostly repeats.", "note": "This is one small glass. Its step scatters from glass to glass by 0.6 to 1.2 V, depending on the layer, so only the mean of many is a prediction. A state's shares are as the DFT code divides it among the atoms, and another division would give other shares.", "zero_of_the_shifts": "The blank only adds HfO₂ to HfO₂, which should shift nothing, yet its vacuum step lies 0.26 ± 0.05 V from that of the stack with no layer, for an unknown cause. So the zero of these shifts is unsure by about that much, and those from the blank were mostly more negative than the measured ones.", "threshold_shift_of_all_cells_V": {"mean": 0.173, "standard_error": 0.076, "cells": 128, "mean_from_the_stack_with_no_layer": 0.437}, "r2SCAN": {"vacuum_step_hafnia_less_silica_eV": -2.179, "slab_gap_eV": 3.94, "highest_filled_state_shares": {"O": 0.95, "Si": 0.03, "Hf": 0.01, "Al": 0.01, "Ga": 0.0}, "lowest_empty_state_shares": {"O": 0.46, "Si": 0.0, "Hf": 0.47, "Al": 0.01, "Ga": 0.06}, "threshold_shift_V": 1.181, "largest_force_left_eV_per_angstrom": 0.052, "dopants": {"Al": {"effective_coordination_number": 4.02, "oxygen_bond_angstrom": 1.79, "share_of_its_oxygens_on_Si": 0.27, "share_of_its_oxygens_on_Hf": 0.73}, "Ga": {"effective_coordination_number": 3.86, "oxygen_bond_angstrom": 1.862, "share_of_its_oxygens_on_Si": 0.25, "share_of_its_oxygens_on_Hf": 0.58}}, "Si_O_Si_bridges": 42, "oxygens_on_one_Si": 12, "O_O_bonds": 0}, "structure_from_the_learned_potentials": {"cell_angstrom": [10.5, 10.5, 29.0], "elements": "O O Si Si Si Si O Si O O O Si O O O O O O O O Si Si Si Si O O O O O O O Si O O O O O O Si O Si O O O Si Si Si Si O O Si Si Si O O O Si O O O O O O Si Si Si O O O O O O Hf O O O Hf O Hf O O Hf Hf O Hf O O O O Hf O Hf Hf O O O O O O O O O O O O O O O O Hf O O Hf Hf O Hf O O O O Hf Hf Hf O Hf Hf Hf Hf O O O O O O Hf O O O O Hf Hf O O Hf Al O O O O Ga Ga Ga Ga O O O O Al Al O O O O Al", "tags": "01000011111001110101001001000010001001101101101111101111101100010011000011211122222122212221112211222121211111121222211212121221121122211211212111111111111111111111", "positions_angstrom": [[1.488, 1.186, 7.133], [1.145, 0.965, 11.663], [5.208, 3.607, 6.477], [2.001, 6.512, 8.698], [0.108, 1.765, 7.827], [2.524, 10.424, 6.907], [0.178, 1.809, 9.433], [7.665, 1.106, 12.066], [3.554, 1.2, 10.366], [3.206, 1.332, 13.041], [6.638, 2.321, 12.323], [10.142, 4.735, 8.127], [2.964, 9.984, 8.426], [7.917, 8.329, 11.01], [4.798, 9.355, 10.101], [2.841, 9.527, 11.741], [0.076, 7.246, 5.333], [9.719, 8.548, 13.092], [6.92, 10.474, 6.346], [7.332, 7.411, 13.367], [5.449, 0.636, 6.679], [6.545, 5.991, 6.619], [3.531, 6.107, 11.086], [3.738, 6.014, 6.342], [5.057, 3.62, 8.093], [6.566, 3.913, 10.229], [7.717, 6.801, 5.863], [5.443, 2.107, 6.0], [2.614, 6.814, 5.509], [1.752, 9.341, 5.975], [2.39, 6.904, 10.203], [5.653, 4.68, 9.157], [9.348, 0.839, 7.318], [1.266, 7.563, 7.702], [9.419, 6.402, 11.641], [9.539, 5.99, 7.307], [3.376, 6.123, 7.927], [4.343, 7.292, 11.846], [9.54, 4.855, 11.165], [9.103, 8.836, 6.448], [4.33, 8.889, 11.579], [9.776, 10.032, 10.301], [10.342, 3.314, 7.347], [7.716, 0.08, 13.313], [6.835, 3.871, 11.84], [9.23, 7.217, 6.263], [2.737, 0.649, 11.681], [7.884, 6.292, 16.454], [4.495, 5.31, 10.096], [9.329, 4.594, 9.559], [10.301, 0.985, 10.777], [4.172, 0.146, 9.304], [1.471, 4.685, 12.904], [8.412, 4.121, 12.013], [0.455, 4.25, 11.726], [7.776, 5.332, 17.858], [8.622, 7.638, 12.315], [7.96, 9.428, 8.543], [9.194, 1.624, 11.752], [5.27, 9.584, 12.671], [6.523, 4.466, 6.051], [3.907, 4.44, 5.914], [3.986, 0.092, 6.16], [8.195, 9.63, 10.115], [1.427, 7.761, 6.085], [8.323, 10.082, 7.116], [6.04, 4.947, 12.69], [2.843, 5.121, 12.152], [5.176, 6.732, 6.152], [1.083, 5.178, 8.738], [6.45, 5.825, 8.269], [5.37, 0.556, 8.299], [7.61, 1.215, 19.549], [4.713, 5.693, 17.746], [7.546, 4.278, 21.844], [7.824, 7.675, 17.353], [3.926, 6.72, 16.103], [9.342, 5.609, 19.992], [7.547, 8.058, 23.223], [0.552, 6.812, 21.642], [4.047, 4.283, 21.854], [5.797, 5.394, 22.128], [4.045, 8.061, 23.229], [0.055, 8.669, 15.987], [5.797, 0.15, 22.136], [0.547, 4.282, 21.854], [9.296, 1.513, 23.616], [3.899, 2.659, 15.874], [2.296, 1.517, 23.623], [4.046, 2.813, 23.247], [5.797, 1.515, 23.614], [0.475, 6.942, 19.518], [7.584, 6.966, 19.441], [0.06, 0.451, 17.424], [2.297, 9.21, 23.66], [2.296, 3.962, 23.667], [3.646, 0.265, 17.654], [3.464, 8.006, 17.879], [9.293, 3.958, 23.665], [0.549, 9.536, 21.844], [4.039, 1.564, 21.66], [7.689, 0.016, 17.965], [2.295, 6.767, 23.607], [2.117, 0.606, 19.963], [7.545, 1.56, 21.658], [8.146, 2.106, 16.06], [4.732, 2.791, 18.812], [5.895, 5.34, 19.96], [5.583, 0.166, 15.553], [9.674, 4.18, 18.209], [9.232, 6.179, 15.641], [4.035, 6.812, 21.643], [6.408, 9.193, 14.157], [0.548, 8.06, 23.228], [5.799, 9.206, 23.655], [2.297, 0.156, 22.141], [7.547, 9.532, 21.837], [0.232, 5.925, 17.813], [2.358, 5.313, 16.172], [4.045, 9.537, 21.844], [2.028, 9.369, 16.962], [0.546, 2.813, 23.248], [4.018, 1.103, 19.419], [9.298, 6.763, 23.596], [9.344, 9.236, 17.653], [9.297, 5.393, 22.128], [2.296, 5.4, 22.132], [4.195, 6.87, 19.37], [5.875, 7.915, 19.58], [5.8, 3.959, 23.666], [10.412, 3.475, 16.552], [0.833, 8.636, 18.438], [5.795, 6.766, 23.594], [0.548, 1.565, 21.661], [7.546, 2.811, 23.244], [2.311, 6.119, 19.929], [9.422, 0.472, 20.016], [9.295, 9.203, 23.653], [7.676, 3.022, 18.808], [5.983, 4.212, 18.351], [9.298, 0.15, 22.137], [5.215, 7.688, 14.837], [7.545, 6.806, 21.64], [0.708, 6.47, 15.703], [4.029, 0.96, 16.014], [2.325, 7.863, 15.635], [6.666, 5.718, 15.621], [4.328, 5.308, 14.665], [8.194, 9.608, 15.595], [9.706, 9.678, 14.481], [7.234, 0.619, 16.218], [9.947, 1.774, 16.181], [1.765, 1.458, 14.137], [0.907, 5.851, 13.852], [1.897, 3.458, 13.996], [0.158, 2.918, 19.264], [7.27, 0.339, 10.678], [3.192, 4.056, 15.181], [0.489, 1.338, 19.814], [0.011, 0.918, 14.549], [9.136, 8.204, 19.478], [5.794, 0.4, 20.01], [2.479, 0.281, 15.447], [5.915, 6.052, 14.032]]}, "structure_after_r2SCAN": {"cell_angstrom": [10.5, 10.5, 29.0], "elements": "O O Si Si Si Si O Si O O O Si O O O O O O O O Si Si Si Si O O O O O O O Si O O O O O O Si O Si O O O Si Si Si Si O O Si Si Si O O O Si O O O O O O Si Si Si O O O O O O Hf O O O Hf O Hf O O Hf Hf O Hf O O O O Hf O Hf Hf O O O O O O O O O O O O O O O O Hf O O Hf Hf O Hf O O O O Hf Hf Hf O Hf Hf Hf Hf O O O O O O Hf O O O O Hf Hf O O Hf Al O O O O Ga Ga Ga Ga O O O O Al Al O O O O Al", "tags": "01000011111001110101001001000010001001101101101111101111101100010011000011211122222122212221112211222121211111121222211212121221121122211211212111111111111111111111", "positions_angstrom": [[1.488, 1.186, 7.133], [1.165, 0.966, 11.664], [5.208, 3.607, 6.477], [2.001, 6.512, 8.698], [0.108, 1.765, 7.827], [2.524, 10.424, 6.907], [0.227, 1.84, 9.424], [7.708, 1.192, 12.029], [3.558, 1.217, 10.344], [3.263, 1.461, 12.981], [6.68, 2.396, 12.33], [10.142, 4.735, 8.127], [2.964, 9.984, 8.426], [7.959, 8.378, 11.014], [4.805, 9.372, 10.116], [2.903, 9.587, 11.822], [0.076, 7.246, 5.333], [9.817, 8.637, 13.039], [6.92, 10.474, 6.346], [7.461, 7.471, 13.371], [5.449, 0.636, 6.679], [6.545, 5.991, 6.619], [3.565, 6.151, 11.073], [3.738, 6.014, 6.342], [5.057, 3.62, 8.093], [6.597, 3.938, 10.223], [7.717, 6.801, 5.863], [5.443, 2.107, 6.0], [2.614, 6.814, 5.509], [1.752, 9.341, 5.975], [2.401, 6.918, 10.2], [5.653, 4.68, 9.157], [9.348, 0.839, 7.318], [1.266, 7.563, 7.702], [9.513, 6.465, 11.607], [9.539, 5.99, 7.307], [3.376, 6.123, 7.927], [4.364, 7.332, 11.851], [9.59, 4.902, 11.17], [9.103, 8.836, 6.448], [4.375, 8.929, 11.607], [9.785, 10.086, 10.289], [10.342, 3.314, 7.347], [7.809, 0.174, 13.282], [6.875, 3.942, 11.83], [9.23, 7.217, 6.263], [2.763, 0.7, 11.675], [8.042, 6.398, 16.382], [4.517, 5.337, 10.093], [9.353, 4.608, 9.577], [10.335, 1.03, 10.763], [4.172, 0.146, 9.304], [1.538, 4.755, 12.899], [8.446, 4.212, 12.031], [0.49, 4.29, 11.766], [7.98, 5.454, 17.793], [8.724, 7.701, 12.29], [7.96, 9.428, 8.543], [9.221, 1.726, 11.689], [5.359, 9.604, 12.673], [6.523, 4.466, 6.051], [3.907, 4.44, 5.914], [3.986, 0.092, 6.16], [8.209, 9.676, 10.105], [1.427, 7.761, 6.085], [8.323, 10.082, 7.116], [6.098, 5.051, 12.652], [2.907, 5.142, 12.135], [5.176, 6.732, 6.152], [1.083, 5.178, 8.738], [6.45, 5.825, 8.269], [5.37, 0.556, 8.299], [7.811, 1.354, 19.467], [4.883, 5.829, 17.692], [7.752, 4.412, 21.761], [7.963, 7.787, 17.272], [4.057, 6.845, 16.07], [9.54, 5.73, 19.919], [7.753, 8.192, 23.14], [0.757, 6.946, 21.559], [4.252, 4.417, 21.771], [6.003, 5.528, 22.044], [4.251, 8.195, 23.146], [0.204, 8.797, 15.916], [6.003, 0.284, 22.053], [0.753, 4.416, 21.77], [9.502, 1.647, 23.533], [4.087, 2.806, 15.828], [2.502, 1.651, 23.54], [4.252, 2.947, 23.164], [6.003, 1.649, 23.53], [0.665, 7.069, 19.43], [7.768, 7.071, 19.36], [0.242, 0.574, 17.38], [2.503, 9.344, 23.577], [2.502, 4.096, 23.584], [3.844, 0.404, 17.591], [3.631, 8.156, 17.854], [9.499, 4.092, 23.582], [0.755, 9.67, 21.76], [4.245, 1.698, 21.577], [7.866, 0.139, 17.901], [2.501, 6.901, 23.524], [2.316, 0.738, 19.879], [7.751, 1.694, 21.575], [8.286, 2.223, 16.015], [4.924, 2.934, 18.718], [6.109, 5.439, 19.875], [5.725, 0.277, 15.495], [9.852, 4.294, 18.15], [9.39, 6.303, 15.572], [4.24, 6.946, 21.56], [6.542, 9.271, 14.128], [0.754, 8.194, 23.145], [6.005, 9.34, 23.572], [2.503, 0.29, 22.058], [7.753, 9.666, 21.754], [0.409, 6.049, 17.74], [2.498, 5.442, 16.135], [4.251, 9.671, 21.761], [2.2, 9.524, 16.922], [0.752, 2.947, 23.165], [4.221, 1.255, 19.345], [9.504, 6.897, 23.512], [9.502, 9.353, 17.575], [9.502, 5.527, 22.044], [2.502, 5.534, 22.049], [4.386, 7.004, 19.3], [6.07, 8.026, 19.525], [6.006, 4.093, 23.583], [10.578, 3.582, 16.498], [1.005, 8.76, 18.37], [6.001, 6.9, 23.511], [0.754, 1.699, 21.578], [7.752, 2.945, 23.161], [2.503, 6.236, 19.863], [9.616, 0.596, 19.942], [9.501, 9.337, 23.57], [7.868, 3.158, 18.74], [6.173, 4.348, 18.237], [9.504, 0.284, 22.054], [5.391, 7.768, 14.857], [7.751, 6.94, 21.557], [0.857, 6.618, 15.654], [4.193, 1.106, 15.952], [2.483, 8.015, 15.605], [6.834, 5.748, 15.583], [4.454, 5.43, 14.638], [8.353, 9.722, 15.556], [9.842, 9.783, 14.411], [7.383, 0.726, 16.148], [10.084, 1.888, 16.134], [1.866, 1.59, 14.116], [1.034, 5.969, 13.817], [1.984, 3.561, 14.018], [0.331, 3.041, 19.214], [7.289, 0.392, 10.667], [3.323, 4.181, 15.146], [0.681, 1.452, 19.718], [0.127, 1.023, 14.505], [9.315, 8.312, 19.389], [5.994, 0.556, 19.93], [2.62, 0.449, 15.421], [6.05, 6.132, 14.015]]}, "run_times": ["melt and quench of 2 cells with the learned potential PET-MAD, 64 runs (164 atoms): 2,013 to 5,082 s each on 4 vCPUs (AMD EPYC, Intel Xeon).", "r²SCAN relaxation, 128 runs (164 atoms): 107 to 628 s each on 16 vCPUs (AMD EPYC, Intel Xeon).", "HSE06 single point, 4 runs (164 atoms): 346 to 918 s each on 16 vCPUs (AMD EPYC, Intel Xeon)."]}